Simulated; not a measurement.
{"formula": "CrSO4·3H2O", "space_group": "Cc", "property": "band gap", "method": {"name": "HSE06, without phonons or spin–orbit coupling", "program": "dft", "known_error": "In our tests on 44 magnetic insulators of 3d metals, HSE06 missed the measured gap, mostly an edge of absorption, by 0.7 eV on average, and was usually too wide."}, "notes": ["Whether the gap is direct is judged in the zone of the magnetic cell, which is twice as large as the crystal's primitive cell and folds its bands.", "Excitations within a partly filled d shell can absorb light far below this gap.", "The remaining notes are on the crystal's structure and ground state.", "r²SCAN+U can choose the wrong magnetic order, or give one to a crystal that really has none."], "structure": {"cell": {"a": 5.629, "b": 13.271, "c": 7.485, "beta": 95.21}, "sites": [["Cr", "4a", 0, 0.134, 0], ["H", "4a", 0.0863, 0.1051, 0.3567], ["H", "4a", 0.0501, 0.3349, 0.5352], ["H", "4a", 0.1855, 0.3092, 0.7253], ["H", "4a", 0.2341, 0.1977, 0.2926], ["H", "4a", 0.3654, 0.0812, 0.7924], ["H", "4a", 0.3894, 0.0252, 0.9793], ["S", "4a", 0.2387, 0.3832, 0.0808], ["O", "4a", 0.021, 0.4406, 0.1118], ["O", "4a", 0.1685, 0.1321, 0.2562], ["O", "4a", 0.1829, 0.3005, 0.9518], ["O", "4a", 0.1996, 0.3091, 0.595], ["O", "4a", 0.3207, 0.0859, 0.9165], ["O", "4a", 0.3313, 0.3351, 0.2544], ["O", "4a", 0.4208, 0.4506, 0.0158]], "relaxed_in": "r²SCAN+U (U = 1 eV on Cr)", "starting_structure": "a measured one from the Crystallography Open Database"}, "values": {"band_gap_eV": 4.49, "gap_type": "direct", "least_direct_gap_eV": 4.49, "sizes_of_the_largest_moments_within_atomic_spheres_μB": {"Cr": 3.17}}, "ground_state": {"method": "r²SCAN+U", "program": "dft", "energy_above_hull_meV_per_atom": 62, "band_gap_eV": 2.5, "magnetic_order": "antiferromagnetic"}, "run_times": {"this_property": ["HSE06 single point with band energies (60 atoms, 16 k-points, bands at 6 k-points, spin-polarised): 1.7 min on 32 vCPUs (AMD EPYC)."]}}